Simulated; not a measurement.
{"formula": "TiVRhIn", "space_group": "F-43m", "property": "Bader charges", "method": {"name": "r²SCAN, with Bader's analysis of the density", "program": "our DFT code", "known_error": "In our tests on over 100 crystals, our DFT code's and VASP's mean charges of an element differed by 0.01 e in the median, and by about 0.3 e at most, in perchlorates, where our DFT code's match a calculation with all the electrons."}, "notes": ["A Bader charge is not an oxidation state: in a salt it's usually smaller, and in an alloy it also counts how the atoms share the space.", "Our own script averages the atoms' charges, and gives any maximum of the density on a bond between two like atoms of a non-metal or metalloid to those atoms.", "The remaining notes are on the crystal's structure and ground state.", "r²SCAN can choose the wrong magnetic order, or give one to a crystal that really has none."], "caution": "The crystal's structure or ground state is in some doubt; see the notes after the results.", "values": {"mean_charges_e": {"Ti": 1.26, "V": 0.53, "Rh": -1.63, "In": -0.15}, "mean_basin_volumes_Å3": {"Ti": 10.9, "V": 13.2, "Rh": 22.0, "In": 18.0}}, "structure": {"cell": {"a": 6.352}, "sites": [["Ti", "4a", 0, 0, 0], ["V", "4c", 0.25, 0.25, 0.25], ["Rh", "4d", 0.75, 0.75, 0.75], ["In", "4b", 0.5, 0.5, 0.5]], "relaxed_in": "r²SCAN", "starting_structure": "a calculated one from the Alexandria database"}, "ground_state": {"method": "r²SCAN", "program": "our DFT code", "energy_above_hull_meV_per_atom": 0, "magnetic_order": "ferromagnetic"}, "notes_on_the_results": {"notes": ["The remaining notes are on the crystal's structure and ground state.", "Calculated moments can open a gap as narrow as this crystal's in one that is really a metal, as r²SCAN's do in TaSe₂, though a real gap may also be wider."]}, "run_times": {"this_property": ["Our DFT code, r²SCAN single point with Bader charges (4 atoms, 15×15×15 k-mesh, spin-polarised): 96 s on 4 vCPUs (Intel Xeon)."]}}